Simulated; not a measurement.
{"formula": "Ti2NiPdGe2", "space_group": "Pm", "property": "Bader charges", "method": {"name": "r²SCAN, with Bader's analysis of the density", "program": "our DFT code", "known_error": "In our tests on over 100 crystals, our DFT code's and VASP's mean charges of an element differed by 0.01 e in the median, and by about 0.3 e at most, in perchlorates, where our DFT code's match a calculation with all the electrons."}, "notes": ["Sites are numbered by element in the order of the structure's list, and are given only where an element's atoms differ by 0.05 e or more.", "A Bader charge is not an oxidation state: in a salt it's usually smaller, and in an alloy it also counts how the atoms share the space.", "Our own script averages the atoms' charges, and gives any maximum of the density on a bond between two like atoms of a non-metal or metalloid to those atoms.", "The remaining notes are on the crystal's structure and ground state.", "In an intermetallic compound, boride, carbide or silicide of a transition metal, the gap in r²SCAN can be too wide as well as too narrow."], "values": {"mean_charges_e": {"Ti": 1.49, "Ni": -0.92, "Pd": -1.23, "Ge": -0.41}, "charges_of_unlike_sites_e": {"Ge1": -0.34, "Ge2": -0.51, "Ge3": -0.4, "Ge4": -0.41, "Ge5": -0.47, "Ge6": -0.42, "Ge7": -0.26, "Ge8": -0.51}, "mean_basin_volumes_Å3": {"Ti": 10.5, "Ni": 15.5, "Pd": 20.6, "Ge": 19.6}}, "structure": {"cell": {"a": 7.089, "b": 4.067, "c": 13.54, "beta": 99.58}, "sites": [["Ti", "1a", 0, 0, 0], ["Ti", "1a", 0.2394, 0, 0.7492], ["Ti", "1a", 0.4872, 0, 0.502], ["Ti", "1a", 0.7451, 0, 0.2426], ["Ti", "1b", 0.0072, 0.5, 0.5049], ["Ti", "1b", 0.2447, 0.5, 0.2417], ["Ti", "1b", 0.5033, 0.5, 0.0045], ["Ti", "1b", 0.7641, 0.5, 0.7578], ["Ni", "1a", 0.1847, 0, 0.5657], ["Ni", "1a", 0.688, 0, 0.0619], ["Ni", "1a", 0.9416, 0, 0.8166], ["Ni", "1b", 0.1864, 0.5, 0.0605], ["Pd", "1a", 0.4318, 0, 0.309], ["Pd", "1b", 0.4379, 0.5, 0.8147], ["Pd", "1b", 0.6865, 0.5, 0.5671], ["Pd", "1b", 0.9358, 0.5, 0.3105], ["Ge", "1a", 0.1234, 0, 0.3822], ["Ge", "1a", 0.3708, 0, 0.1169], ["Ge", "1a", 0.6369, 0, 0.88], ["Ge", "1a", 0.8834, 0, 0.6318], ["Ge", "1b", 0.1202, 0.5, 0.879], ["Ge", "1b", 0.3634, 0.5, 0.6249], ["Ge", "1b", 0.6235, 0.5, 0.377], ["Ge", "1b", 0.8733, 0.5, 0.118]], "relaxed_in": "r²SCAN", "starting_structure": "a calculated one from the Open Quantum Materials Database"}, "ground_state": {"method": "r²SCAN", "program": "our DFT code", "energy_above_hull_meV_per_atom": 48, "magnetic_order": "none"}, "run_times": {"this_property": ["Our DFT code, r²SCAN single point with Bader charges (24 atoms, 120 k-points): 75 s on 16 vCPUs (AMD EPYC)."]}}